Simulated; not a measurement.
{"material": "amorphous Ga₀.₆Ti₀.₄O₁.₄₆N₀.₁₆ on 4H-SiC", "family": "amorphous insulators on GaN and silicon carbide", "design": {"channel": "4H-SiC", "host": "Ga", "guest": "Ti", "share": 0.4, "nitrogen": 0.1}, "what": "one cell of amorphous Ga₀.₆Ti₀.₄O₁.₄₆N₀.₁₆", "formula": "Ga27Ti18N7O66", "method": "Quenched from the melt with the learned potential PET-MAD, which also gave the vibrations, and relaxed with its cell in r²SCAN (our DFT code). The gap with vibrations is from one snapshot, so its difference from the gap at rest is noisy. A gap is at Γ. It passes over one filled level for every 20 anions, and up to as many empty ones that are spread over fewer than ten atoms. The optical permittivity is from r²SCAN in VASP.", "check_against_measurements": {"summary": "Barriers for holes were compared with 18 photoemission values from three groups, mostly of simple oxides on GaN. A change of insulator within one group's values was 0.63 eV off, against 1.03 eV for predicting no change, but among the metal oxides alone it was hardly better than predicting no change. Barriers for electrons failed the same check (1.6 eV off, no better than no change), and oxynitrides, the interface's own dipole and the other properties are unchecked.", "properties": {"barrier for holes": {"bar": "missed, with an error in a change of 0.63 eV, where 0.5 was allowed and predicting no change gives 1.03", "least_change_taken_as_resolved": "0.65 eV"}}, "failed": {"barrier for electrons": "an error in a change of 1.63 eV, against a bar of 0.50 and 1.60 for predicting no change"}}, "known_limit": "Against 12 measured cases on GaN and SiC, ten of this method's conduction edges were within about 0.8 eV, as often high as low. MgO's was about 3 eV too low, and that of an oxide of Al and Ti 1.5 eV too high. So a change in the barrier for electrons between insulators was no better than predicting none.", "caveats": ["By our own rule, a cell is partly crystallised if its cations' strongest Bragg peak is over half a perfect crystal's. Glassy ones have 0.15 to 0.4 of it, and some lie between.", "The hybrid's gaps of these glasses can miss those of real films by about 2 eV either way. Silica's is 9.9 eV against a measured 8.9 (Afanas'ev and Stesmans, 2000), and MgO's barriers on GaN are 2.3 eV for holes and 0.1 for electrons, against a measured 1.2 and 2.8 (Supardan and colleagues, 2019)."], "quench_ps": 14.4, "partly_crystallised": false, "density_g_cm3": 3.902, "optical_permittivity_zz": 3.876, "gap_ev": {"r2scan": 3.235, "hse06": 4.426, "dielectric_dependent_pbe0": 5.269, "dielectric_dependent_pbe0_with_vibrations": 5.01}, "cations": {"Ga": {"anions_around": 4.185, "median_bond_angstrom": 1.874}, "Ti": {"anions_around": 5.222, "median_bond_angstrom": 1.952}}, "largest_force_left_ev_angstrom": 0.042, "structure_from_learned_potential": {"lattice_angstrom": [[11.913, 0.0, 0.0], [0.0, 11.913, 0.0], [0.0, 0.0, 11.913]], "sites_fractional": [["Ga", 0.5236, 0.1619, 0.1611], ["O", 0.6442, 0.1432, 0.8501], ["Ga", 0.8588, 0.9296, 0.0164], ["O", 0.4648, 0.5791, 0.5262], ["O", 0.8429, 0.4478, 0.241], ["O", 0.9847, 0.5702, 0.6133], ["O", 0.4286, 0.2606, 0.791], ["Ga", 0.353, 0.5183, 0.9867], ["O", 0.015, 0.4305, 0.4301], ["Ga", 0.0818, 0.9745, 0.1813], ["N", 0.5664, 0.2542, 0.0411], ["O", 0.7661, 0.2024, 0.6092], ["O", 0.5624, 0.1343, 0.644], ["N", 0.7994, 0.5763, 0.8351], ["Ti", 0.7239, 0.0905, 0.7082], ["O", 0.7739, 0.3383, 0.8257], ["O", 0.3792, 0.6666, 0.0311], ["O", 0.5877, 0.703, 0.8876], ["O", 0.7838, 0.7868, 0.991], ["O", 0.1595, 0.2975, 0.5477], ["O", 0.3532, 0.7785, 0.4631], ["O", 0.2069, 0.961, 0.5033], ["O", 0.4597, 0.6554, 0.2968], ["O", 0.3878, 0.7279, 0.752], ["O", 0.0158, 0.6846, 0.9163], ["Ga", 0.4806, 0.7757, 0.9685], ["Ti", 0.7827, 0.3421, 0.6707], ["O", 0.5999, 0.7608, 0.5792], ["Ga", 0.931, 0.8013, 0.5658], ["Ga", 0.9993, 0.4595, 0.276], ["Ti", 0.7792, 0.1836, 0.9241], ["O", 0.6081, 0.0514, 0.2246], ["Ti", 0.0876, 0.8326, 0.9656], ["O", 0.764, 0.041, 0.3772], ["O", 0.9999, 0.303, 0.2268], ["O", 0.1847, 0.9468, 0.0596], ["Ga", 0.2852, 0.7194, 0.1423], ["Ti", 0.0643, 0.5783, 0.4894], ["O", 0.5914, 0.4504, 0.2121], ["O", 0.8442, 0.1146, 0.8094], ["O", 0.9738, 0.94, 0.5031], ["Ga", 0.7257, 0.8406, 0.64], ["Ga", 0.8705, 0.0548, 0.489], ["O", 0.359, 0.4637, 0.3472], ["Ti", 0.7861, 0.0685, 0.2182], ["O", 0.946, 0.0658, 0.2322], ["N", 0.4049, 0.9069, 0.9294], ["O", 0.7579, 0.6579, 0.2035], ["Ti", 0.7139, 0.7843, 0.1455], ["O", 0.383, 0.3181, 0.5446], ["Ga", 0.0088, 0.308, 0.5285], ["O", 0.4948, 0.4825, 0.9332], ["O", 0.9923, 0.8962, 0.0827], ["Ga", 0.8464, 0.5927, 0.6811], ["Ga", 0.7149, 0.5289, 0.2717], ["Ga", 0.5212, 0.2219, 0.8995], ["Ti", 0.2611, 0.3732, 0.4735], ["Ga", 0.4935, 0.3877, 0.3172], ["Ga", 0.3379, 0.961, 0.063], ["N", 0.853, 0.7565, 0.7009], ["O", 0.4504, 0.2469, 0.272], ["Ti", 0.4864, 0.2671, 0.6491], ["Ga", 0.2615, 0.4239, 0.2228], ["Ga", 0.5189, 0.9848, 0.643], ["O", 0.3531, 0.0588, 0.382], ["O", 0.7943, 0.991, 0.6091], ["O", 0.6752, 0.5813, 0.4146], ["O", 0.6392, 0.9395, 0.7286], ["O", 0.0936, 0.8576, 0.289], ["O", 0.3758, 0.0926, 0.14], ["O", 0.5659, 0.7882, 0.0984], ["N", 0.1337, 0.7107, 0.0905], ["O", 0.1574, 0.0958, 0.2559], ["O", 0.5832, 0.3868, 0.4401], ["O", 0.9666, 0.1775, 0.4485], ["O", 0.9529, 0.4956, 0.0122], ["O", 0.7613, 0.4889, 0.5995], ["O", 0.3603, 0.8514, 0.1824], ["Ga", 0.4931, 0.7949, 0.2398], ["O", 0.233, 0.2973, 0.3228], ["Ti", 0.0893, 0.5671, 0.0194], ["Ti", 0.3522, 0.9325, 0.4993], ["Ti", 0.6239, 0.5667, 0.8576], ["O", 0.8497, 0.2997, 0.0129], ["O", 0.7942, 0.7946, 0.4912], ["Ti", 0.878, 0.7376, 0.8699], ["Ti", 0.3111, 0.1501, 0.2812], ["O", 0.523, 0.9709, 0.4846], ["O", 0.7907, 0.9123, 0.1711], ["O", 0.008, 0.6123, 0.331], ["O", 0.756, 0.2152, 0.2172], ["O", 0.5783, 0.5653, 0.7105], ["O", 0.2063, 0.5143, 0.9439], ["O", 0.2147, 0.5319, 0.4933], ["O", 0.9461, 0.8812, 0.8844], ["O", 0.184, 0.8505, 0.848], ["Ga", 0.6655, 0.735, 0.4316], ["Ga", 0.5583, 0.4107, 0.0634], ["O", 0.9305, 0.3428, 0.6518], ["O", 0.2434, 0.6614, 0.2847], ["Ti", 0.3294, 0.864, 0.7925], ["N", 0.3704, 0.9463, 0.6591], ["Ga", 0.8571, 0.3126, 0.1647], ["O", 0.8002, 0.0729, 0.033], ["Ga", 0.0927, 0.7068, 0.247], ["Ga", 0.6181, 0.9786, 0.3653], ["Ti", 0.6062, 0.4913, 0.5422], ["Ga", 0.0315, 0.1756, 0.3039], ["N", 0.6257, 0.8289, 0.3125], ["O", 0.3676, 0.4263, 0.1118], ["O", 0.0638, 0.7427, 0.5046], ["O", 0.1253, 0.4847, 0.1742], ["Ga", 0.101, 0.8822, 0.4391], ["Ti", 0.8259, 0.4501, 0.9373], ["O", 0.6923, 0.4826, 0.0016], ["Ti", 0.3586, 0.635, 0.4031], ["Ga", 0.4865, 0.6781, 0.6487], ["O", 0.604, 0.3602, 0.6524]]}, "structure_after_r2scan": {"lattice_angstrom": [[11.971, 0.237, 0.14], [0.237, 11.918, 0.054], [0.14, 0.054, 11.634]], "sites_fractional": [["Ga", 0.5269, 0.1625, 0.1578], ["O", 0.6311, 0.1392, 0.8521], ["Ga", 0.8543, 0.931, 0.0158], ["O", 0.465, 0.5739, 0.5266], ["O", 0.8458, 0.4477, 0.2431], ["O", 0.988, 0.5608, 0.6155], ["O", 0.4226, 0.2683, 0.7887], ["Ga", 0.3608, 0.5239, 0.9784], ["O", 0.0267, 0.4292, 0.4283], ["Ga", 0.0819, 0.9785, 0.1772], ["N", 0.5788, 0.2568, 0.038], ["O", 0.7752, 0.1883, 0.6024], ["O", 0.5624, 0.133, 0.639], ["N", 0.8039, 0.5683, 0.8346], ["Ti", 0.7139, 0.0828, 0.714], ["O", 0.7646, 0.3383, 0.829], ["O", 0.3858, 0.6686, 0.0295], ["O", 0.595, 0.7031, 0.8807], ["O", 0.7814, 0.7925, 0.9906], ["O", 0.1654, 0.2956, 0.5549], ["O", 0.3571, 0.7772, 0.4655], ["O", 0.2023, 0.9579, 0.4981], ["O", 0.462, 0.6554, 0.2927], ["O", 0.3864, 0.723, 0.7566], ["O", 0.0164, 0.6832, 0.9149], ["Ga", 0.4862, 0.7769, 0.9647], ["Ti", 0.7848, 0.3317, 0.672], ["O", 0.5937, 0.7598, 0.5816], ["Ga", 0.9193, 0.8104, 0.5641], ["Ga", 0.0027, 0.4588, 0.272], ["Ti", 0.7622, 0.1869, 0.9312], ["O", 0.6144, 0.0543, 0.2252], ["Ti", 0.0853, 0.8298, 0.9618], ["O", 0.7613, 0.0412, 0.3865], ["O", 0.0057, 0.3031, 0.2212], ["O", 0.1852, 0.9482, 0.0553], ["Ga", 0.2853, 0.7242, 0.1399], ["Ti", 0.065, 0.5799, 0.4879], ["O", 0.593, 0.4497, 0.2166], ["O", 0.8301, 0.1129, 0.8149], ["O", 0.9659, 0.9491, 0.5068], ["Ga", 0.7148, 0.8343, 0.6464], ["Ga", 0.8597, 0.0712, 0.505], ["O", 0.3616, 0.4646, 0.345], ["Ti", 0.7882, 0.0696, 0.2252], ["O", 0.9489, 0.069, 0.2315], ["N", 0.4025, 0.9055, 0.9247], ["O", 0.7559, 0.6583, 0.2023], ["Ti", 0.7123, 0.7902, 0.1518], ["O", 0.3867, 0.3217, 0.5386], ["Ga", 0.016, 0.3078, 0.5312], ["O", 0.5038, 0.4805, 0.9264], ["O", 0.9927, 0.9055, 0.0741], ["Ga", 0.8468, 0.5854, 0.6776], ["Ga", 0.7139, 0.5281, 0.2694], ["Ga", 0.5151, 0.2337, 0.8996], ["Ti", 0.2596, 0.3757, 0.4746], ["Ga", 0.4966, 0.3823, 0.3235], ["Ga", 0.3363, 0.9648, 0.0605], ["N", 0.8464, 0.7494, 0.6998], ["O", 0.4512, 0.2473, 0.2703], ["Ti", 0.4882, 0.27, 0.6454], ["Ga", 0.2695, 0.4256, 0.2192], ["Ga", 0.511, 0.9871, 0.6454], ["O", 0.3517, 0.0619, 0.3822], ["O", 0.7884, 0.9788, 0.6203], ["O", 0.6752, 0.58, 0.4165], ["O", 0.6269, 0.9372, 0.7368], ["O", 0.0883, 0.8603, 0.2866], ["O", 0.381, 0.0958, 0.133], ["O", 0.5665, 0.7974, 0.0962], ["N", 0.1359, 0.7109, 0.0869], ["O", 0.1609, 0.0975, 0.2529], ["O", 0.5899, 0.3795, 0.4431], ["O", 0.9684, 0.1823, 0.4513], ["O", 0.9599, 0.491, 0.012], ["O", 0.7666, 0.4778, 0.5975], ["O", 0.356, 0.8543, 0.1835], ["Ga", 0.4897, 0.7977, 0.2404], ["O", 0.236, 0.3011, 0.3212], ["Ti", 0.0944, 0.566, 0.016], ["Ti", 0.348, 0.9324, 0.4977], ["Ti", 0.6335, 0.564, 0.8562], ["O", 0.8472, 0.2954, 0.0143], ["O", 0.7868, 0.7951, 0.4894], ["Ti", 0.8777, 0.7387, 0.8687], ["Ti", 0.31, 0.1531, 0.2777], ["O", 0.5185, 0.9691, 0.4856], ["O", 0.7973, 0.9097, 0.1797], ["O", 0.0072, 0.6118, 0.3276], ["O", 0.7614, 0.218, 0.2291], ["O", 0.5858, 0.5618, 0.7063], ["O", 0.2153, 0.5205, 0.9363], ["O", 0.2156, 0.5339, 0.4959], ["O", 0.9414, 0.8783, 0.876], ["O", 0.1799, 0.8496, 0.8413], ["Ga", 0.6628, 0.7342, 0.4324], ["Ga", 0.5616, 0.4135, 0.0659], ["O", 0.9322, 0.3324, 0.6587], ["O", 0.2432, 0.665, 0.2863], ["Ti", 0.3261, 0.862, 0.7919], ["N", 0.3639, 0.9502, 0.6598], ["Ga", 0.8607, 0.3109, 0.1688], ["O", 0.791, 0.0734, 0.0395], ["Ga", 0.0917, 0.7094, 0.2471], ["Ga", 0.6197, 0.9786, 0.3681], ["Ti", 0.6111, 0.4875, 0.5429], ["Ga", 0.0323, 0.1753, 0.3044], ["N", 0.6209, 0.8298, 0.3121], ["O", 0.3763, 0.4272, 0.104], ["O", 0.0546, 0.7447, 0.5032], ["O", 0.1321, 0.4851, 0.1697], ["Ga", 0.0927, 0.8856, 0.4403], ["Ti", 0.8316, 0.4476, 0.9434], ["O", 0.6954, 0.4867, 0.0082], ["Ti", 0.3604, 0.6344, 0.402], ["Ga", 0.4845, 0.673, 0.6486], ["O", 0.6077, 0.3535, 0.6564]]}, "run_times": ["r²SCAN and HSE06 on the channel's crystal in our DFT code (8 atoms): 8 s on 16 vCPUs (Intel Xeon).", "melt, quench and vibrations of the glass with PET-MAD, 6 runs (118 atoms): 2,036 to 2,342 s each on 4 vCPUs (AMD EPYC).", "r²SCAN relaxation of the glass in our DFT code, 6 runs (118 atoms): 258 to 936 s each on 16 vCPUs (Intel Xeon).", "levels of the glass in our DFT code, once with HSE06 and twice with dielectric-dependent PBE0, 6 runs (118 atoms): 484 to 1,253 s each on 16 vCPUs (AMD EPYC, Intel Xeon).", "melt and quench of the insulator on the channel with PET-MAD, 10 runs (284 atoms): 978 to 1,568 s each on 16 vCPUs (AMD EPYC).", "r²SCAN relaxation of the stack in our DFT code, 10 runs (380 atoms): 224 to 611 s each on 16 vCPUs (Intel Xeon)."]}